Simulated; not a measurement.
{"formula": "Cu2P3O10", "space_group": "P2_1/m", "property": "orbital make-up of the electronic states", "method": {"name": "r²SCAN, with Löwdin's projections of the states", "program": "our DFT code", "known_error": "In our tests on 61 crystals, our DFT code and VASP agreed within 0.05 eV on a centre and 1 point on a share nine times in ten, but another choice of orbitals often changes a share by 10 to 60% of itself, and typically moves a centre by 0.1 eV, or by 0.3 for an early metal's d and 0.7 for a metal's p."}, "notes": ["Our DFT code projects the states on free atoms' orbitals, made orthogonal by Löwdin's method, and our own script averages over energy, so counts and shares are approximate.", "A shell's centre is the mean energy of the middle 80% of its filled states, over all its element's atoms, and its marks are the means around their 10% and 90% points. Its count includes its share of the bonds, so a formally empty shell has one too.", "What a shell has below the lowest energy that is counted, as in the 2s bands of N, O and F, is left out, so its count can be short.", "Energies are from the Fermi level, and states are counted down to −12 eV. A shell may have gaps between its marks, so its centre is a mean and needn't be a level. Weight in a distant band can pull a mark far out, and the centre too.", "Densities of states are of both spins, and are converged to about 5%, except beside narrow peaks and in dips. Those at the Fermi level are averaged over about 0.1 eV, so beside a steep edge they take in its tail.", "The rest of the states lies in shells that aren't named, such as most elements' outer s, or in no orbital, as between the atoms. Most metals' empty p shells aren't projected on, so their neighbours' counts and shares take in part of that weight.", "The remaining notes are on the crystal's structure and ground state.", "Without a U, r²SCAN can turn an insulating oxide or halide with moments into a metal.", "r²SCAN can give a metal moments that are too large, or that the real one lacks, and can choose the wrong order."], "caution": "The crystal's structure or ground state is in some doubt; see the notes after the results.", "structure": {"cell": {"a": 4.654, "b": 8.191, "c": 8.964, "beta": 100.68}, "sites": [["Cu", "4f", 0.0612, 0.0667, 0.3284], ["P", "2e", 0.3199, 0.25, 0.8162], ["P", "2e", 0.4825, 0.25, 0.1487], ["P", "2e", 0.598, 0.25, 0.5424], ["O", "2e", 0.2845, 0.25, 0.4461], ["O", "2e", 0.5292, 0.25, 0.9762], ["O", "2e", 0.5661, 0.25, 0.7142], ["O", "2e", 0.8039, 0.25, 0.2373], ["O", "4f", 0.1519, 0.0945, 0.7972], ["O", "4f", 0.2383, 0.5945, 0.4833], ["O", "4f", 0.3293, 0.094, 0.1769]], "relaxed_in": "r²SCAN", "starting_structure": "a calculated one from the Materials Project"}, "values": {"filled_shells": {"Cu 3d": {"electrons_per_atom": 9.0, "centre_eV": -3.17, "lower_mark_eV": -5.7, "upper_mark_eV": -1.3}, "P 3p": {"electrons_per_atom": 1.1, "centre_eV": -6.26, "lower_mark_eV": -9.7, "upper_mark_eV": -2.6}, "O 2p": {"electrons_per_atom": 5.0, "centre_eV": -3.88, "lower_mark_eV": -7.8, "upper_mark_eV": -1.2}}, "states_at_the_fermi_level_per_eV_per_atom": 0.14, "mean_states_per_eV_per_atom_in_ranges_from_the_fermi_level": {"−1.5 to 0 eV": 0.48, "−0.3 to 0 eV": 0.21, "0 to 0.3 eV": 0.16, "0 to 1.5 eV": 0.13}, "shares_at_the_fermi_level_percent": {"Cu 3d": 53, "O 2p": 41, "P 3p": 2, "the rest": 4}, "states_at_the_fermi_level_per_eV_per_atom_of_its_element": {"Cu 3d": 0.55, "P 3p": 0.01, "O 2p": 0.086}}, "ground_state": {"method": "r²SCAN", "program": "our DFT code", "energy_above_hull_meV_per_atom": 52, "magnetic_order": "ferromagnetic", "kind_of_order_is_decided_in_this_method": false}, "notes_on_the_results": {"notes": ["Within 1.5 eV of the Fermi level the density of states, per eV and atom and averaged over about 0.1 eV, is highest (1.08) at the lower end of that range. Within 1.5 eV of the Fermi level it is lowest (0.000) at the upper end of that range.", "The remaining notes are on the crystal's structure and ground state.", "The magnetic order is undecided, since the lowest states are too close to rank with confidence."]}, "run_times": {"this_property": ["Our DFT code, r²SCAN single point with density of states (30 atoms, 160 k-points, 896-point k-mesh for the density of states, spin-polarised): 3.4 min on 16 vCPUs (AMD EPYC)."]}}